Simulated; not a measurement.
{"formula": "Sc5Si2Te", "space_group": "I4/mcm", "property": "magnetic moments under pressure", "method": {"name": "r²SCAN, from cells of slightly less and more volume with the shape and atoms relaxed, at 0 K", "program": "dft", "known_error": "In our tests of r²SCAN on three strongly magnetic metals, the net moment's fall with pressure was within 12% of the measured one in two of them, but three times too small in YFe₂, and in 29 crystals whose d ln m/d ln V was 1 or more, another meta-GGA found no magnetic order in half, and typically differed by a factor of two in the rest."}, "notes": ["The values leave out spin–orbit coupling.", "The remaining notes are on the crystal's structure and ground state.", "r²SCAN can give a metal moments that are too large, or that the real one lacks, and can choose the wrong order."], "structure": {"cell": {"a": 7.129, "c": 13.013}, "sites": [["Sc", "4c", 0, 0, 0], ["Sc", "16l", 0.1642, 0.6642, 0.1405], ["Si", "8h", 0.3683, 0.8683, 0], ["Te", "4a", 0, 0, 0.25]], "relaxed_in": "r²SCAN", "starting_structure": "a calculated one from the Alexandria database"}, "values": {"log_moment_slope_with_log_volume": 0.12, "hydrostatic_bulk_modulus_GPa": 82.2}, "ground_state": {"method": "r²SCAN", "program": "dft", "energy_above_hull_meV_per_atom": 46, "magnetic_order": "ferromagnetic"}, "notes_on_the_results": {"notes": ["With 2% less and more volume (steps of 0.02 in ln V), and the shape and atoms relaxed, in the same magnetic order, the pressure changes by +1.72 and −1.57 GPa, which is a bulk modulus of 82.2 GPa. Each 1% of volume changes a by 0.31% and c by 0.38%.", "The integral of the spin density's size, which is 0.43 μB per atom, changes by −0.25% when squeezed and by +0.22% when stretched, so d ln m/d ln V is 0.12. The net moment changes by +0.005 and −0.007 μB per formula unit."]}, "run_times": {"this_property": ["r²SCAN relaxation in a fixed cell, 7 runs (16 atoms, 288 k-points, spin-polarised): from 25 s (1 step) to 53 s (4 steps) on 16 vCPUs (AMD EPYC), summing to 4.7 min."]}}